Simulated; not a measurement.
{"formula": "C12H20MgN2", "space_group": "P-1", "property": "band gap", "method": {"name": "HSE06, without phonons or spin–orbit coupling, but for the values that name the coupling", "program": "dft", "known_error": ""}, "notes": ["Coordinates of k are in the reciprocal axes of the conventional cell."], "structure": {"cell": {"a": 8.403, "b": 8.74, "c": 9.28, "alpha": 88.78, "beta": 83.84, "gamma": 64.6}, "sites": [["N", "2i", 0.1282, 0.0398, 0.0919], ["N", "2i", 0.3239, 0.838, 0.8461], ["H", "2i", 0.0184, 0.7936, 0.453], ["H", "2i", 0.0412, 0.7609, 0.7587], ["H", "2i", 0.0776, 0.5817, 0.0206], ["H", "2i", 0.0811, 0.4744, 0.6676], ["H", "2i", 0.1628, 0.5784, 0.412], ["H", "2i", 0.1827, 0.4495, 0.1606], ["H", "2i", 0.215, 0.7414, 0.3357], ["H", "2i", 0.2081, 0.357, 0.8055], ["H", "2i", 0.2371, 0.2622, 0.6321], ["H", "2i", 0.2554, 0.602, 0.0908], ["H", "2i", 0.2431, 0.1539, 0.3878], ["H", "2i", 0.2478, 0.8713, 0.567], ["H", "2i", 0.284, 0.5905, 0.6821], ["H", "2i", 0.4047, 0.9517, 0.5905], ["H", "2i", 0.4365, 0.5025, 0.8124], ["H", "2i", 0.4267, 0.2991, 0.2669], ["H", "2i", 0.4685, 0.762, 0.4881], ["H", "2i", 0.5137, 0.8955, 0.2304], ["H", "2i", 0.4594, 0.2566, 0.0346], ["H", "2i", 0.513, 0.4857, 0.626], ["Mg", "2i", 0.0766, 0.0531, 0.8676], ["C", "2i", 0.007, 0.709, 0.2355], ["C", "2i", 0.0904, 0.1396, 0.2142], ["C", "2i", 0.1056, 0.7063, 0.3652], ["C", "2i", 0.137, 0.5802, 0.1205], ["C", "2i", 0.1379, 0.3474, 0.7156], ["C", "2i", 0.2384, 0.0949, 0.2884], ["C", "2i", 0.3076, 0.9301, 0.0883], ["C", "2i", 0.3774, 0.9612, 0.2081], ["C", "2i", 0.3861, 0.8358, 0.5837], ["C", "2i", 0.3999, 0.8272, 0.9627], ["C", "2i", 0.4147, 0.5687, 0.7101], ["C", "2i", 0.4345, 0.7334, 0.7198]], "relaxed_in": "r²SCAN+rVV10", "starting_structure": "a measured one from the Crystallography Open Database"}, "values": {"band_gap_eV": 2.59, "gap_type": "indirect, but nearly direct", "valence_top_at": "zone-boundary point k = (0.5, 0.5, 0.5)", "conduction_bottom_at": "zone-boundary point k = (0, 0.5, −0.5)", "least_direct_gap_eV": 2.62, "least_direct_gap_at": "zone-boundary point k = (0.5, 0.5, 0.5)", "band_gap_with_spin_orbit_eV": 2.59}, "ground_state": {"method": "r²SCAN+rVV10", "program": "dft", "energy_above_hull_meV_per_atom": 148, "band_gap_eV": 1.74, "magnetic_order": "none"}, "notes_on_the_results": {"notes": ["Spin–orbit coupling doesn't change the gap in r²SCAN on this structure, and so is taken not to change HSE06's.", "The remaining notes are on the crystal's structure and ground state.", "Its volume ends 6% smaller than in the measured structure from which it began. The calculation leaves out thermal and zero-point expansion."]}, "run_times": {"this_property": ["HSE06 single point with band energies (70 atoms, 18 k-points, bands at 6 k-points): 31 s on 32 vCPUs (Intel Xeon).", "r²SCAN single point, 2 runs (70 atoms): 12 s (64 k-points) and 32 s (3×3×3 k-mesh) on 16 vCPUs.", "r²SCAN single point with band energies, 3 runs (70 atoms, 3×3×3 k-mesh): from 28 s (bands at 106 k-points) to 32 s (bands at 46 k-points) on 16 vCPUs, summing to 89 s.", "r²SCAN+SOC single point with band energies (70 atoms, 3×3×3 k-mesh, with a search for the band edges over many further k-points): 57 s on 16 vCPUs (Intel Xeon).", "Together these used 67 vCPU-minutes.", "Of these, the runs added for a study of the band edges with spin–orbit coupling (methods run: r²SCAN, r²SCAN+SOC) used 51 vCPU-minutes.", "A calculation may also rest on runs that weren't added for it."]}}